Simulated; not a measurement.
{"formula": "K3NpSb2Te6", "space_group": "C2/m", "property": "relaxed structure and formation energy", "method": {"name": "r²SCAN+rVV10", "program": "dft", "known_error": "On compounds of Pa to Cm in our tests, with or without rVV10, it missed over 50 measured formation enthalpies by 0.07 to 0.08 eV per atom and 147 volumes by 2.2% on average. Its competing phases and elements may have used any of our builds."}, "notes": ["A learned potential took the relaxation's first steps, and DFT finished it. No distortion of lower symmetry was looked for, except any that an order of spins or orbitals brings, so the crystal may be unstable against one.", "The values with spin–orbit coupling rest on a further run, with no atom moved and the spins started along c. All the others leave it out. With Pa to Cm we haven't tested the coupling's effect on the formation energy against measurement, and it can differ much between functionals and between programs.", "In our tests the cohesive energies of Th to Cm missed by up to 1 eV per atom.", "A label such as K1 counts that element's sites, in the structure's order.", "The formation energy is relative to bcc K, α-Np, rhombohedral Sb and trigonal Te.", "Our list of phases has no other structure of this formula, so none was compared.", "A partly filled 5f shell has several states in r²SCAN, and a calculation can end in one that is up to 0.1 eV per atom above the lowest, with another gap and another ranking of the magnetic orders.", "The moments on neptunium are the spins alone, without the orbital moment, which opposes the spin and is usually as large or larger. The real moments on neptunium, and their order, may be quite different, or they may vanish.", "Neptunium has no stable isotope, so this crystal is radioactive.", "Its gap is called direct or indirect in the zone of the magnetic cell, which is twice as large as the crystal's primitive cell and folds its bands.", "With moments on an open 5f shell, the gap in r²SCAN+rVV10 was typically one to two thirds of HSE06's in our tests, both without spin–orbit coupling, which may narrow them.", "With spin–orbit coupling a gap in r²SCAN+rVV10 is usually too narrow, so it needn't be nearer the real one than the gap without.", "r²SCAN+rVV10 can choose the wrong magnetic order, or give one to a crystal that really has none."], "caution": "Some of these results are doubtful; see the notes after them.", "structure": {"cell": {"a": 7.801, "b": 13.513, "c": 8.543, "beta": 107.74}, "sites": [["K", "2a", 0, 0, 0], ["K", "4g", 0, 0.335, 0], ["Np", "2d", 0, 0.5, 0.5], ["Sb", "4h", 0, 0.167, 0.5], ["Te", "4i", 0.23, 0, 0.7115], ["Te", "8j", 0.241, 0.3296, 0.7119]], "relaxed_in": "r²SCAN+rVV10", "before_relaxation": {"source": "a calculated one from the Alexandria database", "space_group": "C2/m", "cell": {"a": 7.876, "b": 13.641, "c": 8.662, "beta": 107.65}, "sites": [["K", "2a", 0, 0, 0], ["K", "4g", 0, 0.3333, 0], ["Np", "2d", 0, 0.5, 0.5], ["Sb", "4h", 0, 0.1667, 0.5], ["Te", "4i", 0.2319, 0, 0.7078], ["Te", "8j", 0.2378, 0.3313, 0.7074]]}}, "values": {"formation_energy_eV_per_atom": -0.88, "energy_above_hull_meV_per_atom": 6, "cohesive_energy_eV_per_atom": 3.24, "band_gap_eV": 1.42, "gap_is_direct": false, "least_direct_gap_eV": 1.46, "density_g_per_cm3": 5.28, "volume_Å3_per_atom": 35.74, "magnetic_order": "antiferromagnetic", "kind_of_order_is_decided_in_this_method": true, "net_moment_μB_per_formula_unit": 0.0, "formation_energy_with_spin_orbit_eV_per_atom": -0.854, "band_gap_with_spin_orbit_eV": 1.1, "dimensions_of_bonding": 3, "is_polar": false, "nearest_neighbours_Å": {"Sb–Te": 3.09, "Np–Te": 3.17, "K–Te": 3.46}, "neighbours": {"K1": "6 Te (2 at 3.46 and 4 at 3.52 Å) [KTe₆ octahedron, angles 79 to 101°]", "K2": "6 Te (2 at 3.47, 2 at 3.51 and 2 at 3.52 Å) [KTe₆ octahedron, angles 79 to 101°]", "Np": "6 Te at 3.17 Å [NpTe₆ octahedron, angles 87 to 93°]", "Sb": "6 Te (2 at 3.09 and 4 at 3.10 Å) [SbTe₆ octahedron]", "Te1": "2 Sb at 3.10 Å, 1 Np at 3.17 Å and 3 K (1 at 3.46 and 2 at 3.51 Å)", "Te2": "2 Sb at 3.09 and 3.10 Å, 1 Np at 3.17 Å and 3 K (1 at 3.47 and 2 at 3.52 Å)"}, "lowest_mixture_of_other_formulas": [{"formula": "KSbTe2", "space_group": "R-3m", "share_of_atoms": 0.667, "formation_energy_eV_per_atom": -0.611, "structure_is_by_analogy": true}, {"formula": "KNpTe2", "space_group": "R-3m", "share_of_atoms": 0.333, "formation_energy_eV_per_atom": -1.435, "structure_is_from": "Alexandria"}], "energy_above_that_mixture_meV_per_atom": 6}, "notes_on_the_results": {"notes": ["The hull is built from a list of measured and predicted phases of these elements, in the same method. Most of those were relaxed by a learned potential and then loosely by DFT, which in a few left the potential's cell as it was. Where a further search of such a phase's structure and magnetic order ended lower and lowers the hull, that result counts.", "Through its 6 Te, Np shares edges with 6 Sb. Through its 6 Te, Sb shares edges with 3 Np and 3 Sb. That count leaves out K.", "The spins lie 7.8 Å or more apart and hardly couple, so they would be paramagnetic at all but the lowest temperatures.", "Its band edges weren't searched for again with spin–orbit coupling, so its gap with that may be too wide."]}, "run_times": {"relaxation_and_ground_state": ["The learned potential PET-OMat, first guess at the structure, which DFT may not use (12 atoms): 11 s on 4 vCPUs (AMD EPYC).", "r²SCAN+rVV10 single point, 6 runs (12 atoms, spin-polarised): from 60 s (24 k-points, light settings) to 1.8 min (3×3×3 k-mesh) on 4 vCPUs (Intel Xeon), summing to 7.2 min.", "r²SCAN+rVV10 single point, 5 runs (24 atoms, spin-polarised, light settings): from 30 s to 51 s (both of those: 12 k-points) on 16 vCPUs, summing to 3.0 min.", "r²SCAN+rVV10 relaxation, 4 runs (spin-polarised): from 87 s (12 atoms, 96 k-points, 2 steps) to 8.0 min (24 atoms, 48 k-points, 2 steps) on 16 vCPUs, summing to 14 min.", "r²SCAN+rVV10 single point with band energies, 3 runs (24 atoms, spin-polarised): from 50 s (12 k-points, bands at 12 k-points) to 9.8 min (48 k-points, bands at 68 k-points) on 16 vCPUs, summing to 19 min.", "r²SCAN+rVV10+SOC single point with band energies (24 atoms, 12 k-points, bands at 12 k-points): 42 min on 16 vCPUs (Intel Xeon).", "Together these used 21 vCPU-hours."]}}